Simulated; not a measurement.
{"formula": "Ba4Bi2O", "space_group": "I4mm", "property": "Seebeck coefficient against doping and temperature", "of": {"carriers": "holes"}, "method": {"name": "Boltzmann equation at a constant relaxation time, on r²SCAN's bands with spin–orbit coupling and without rVV10", "program": "The DFT code and BoltzTraP2 26.3.1", "known_error": "In our tests on 18 doped crystals with gaps under 1 eV in r²SCAN, it missed 76 measured coefficients by 24 μV/K in the median, and nine in ten by under 100. Our checks add no k-points between the lines that a note describes, so a value can occasionally be off by several times what they show, above all where many bands cross near an edge, as in a supercell."}, "notes": ["The undoped values hang on the gap, and the coefficient above all on the assumption that electrons and holes have the same relaxation time. At 300 K they hold only for a perfect crystal, since a real one's defects can outnumber so few carriers.", "Each mass is that of one parabolic band with as many holes and the same conductivity or Seebeck coefficient. Those are of the holes alone, and count the undoped crystal's own among them.", "While one sign of carrier conducts, the coefficient depends on how the relaxation time changes with energy, and not on its length. The second set of values has scattering in proportion to the density of states, which in doped crystals missed measurements by more, nearly always falling short, and sometimes had the wrong sign.", "The highest power factor is sought among the dopings of 10¹⁷ to 10²¹ per cm³ that give the coefficient the carriers' own sign, and leave the Fermi level within 0.5 eV of the gap.", "Doping only moves the Fermi level in the static crystal's bands, which is crude at 10²¹ per cm³. Phonon drag and polarons are left out, and whether the crystal can be so doped or so heated isn't calculated.", "The remaining notes are on the crystal's structure and ground state.", "The ground state's two gaps alone don't show whether spin–orbit coupling has inverted the bands.", "Without spin–orbit coupling, the gap in r²SCAN+rVV10 of a compound of Pb, Bi or Po can be far wider than the real one, as it is in PbTe and Bi₂Te₃.", "With spin–orbit coupling a gap in r²SCAN+rVV10 is usually too narrow, unless the bands are inverted, so it needn't be nearer the real one than the gap without."], "caution": "Some of these results are doubtful; see the notes after them.", "values": {"net_doping_per_cm3": [1e+18, 1e+19, 1e+20, 1e+21], "seebeck_coefficient_microvolt_per_K": {"300 K": [326, 152, 41, null], "600 K": [347, 237, 83, null], "900 K": [93, 254, 128, 67]}, "seebeck_coefficient_with_scattering_by_density_of_states_microvolt_per_K": {"300 K": [261, 90, 10, null], "600 K": [273, 166, 24, null], "900 K": [61, 180, 51, -42]}, "seebeck_coefficient_by_axis_microvolt_per_K": {"a": {"300 K": [326, 152, 41, null], "600 K": [352, 238, 83, null], "900 K": [108, 256, 127, 66]}, "c": {"300 K": [312, 131, -4, null], "600 K": [159, 201, 95, null], "900 K": [-208, 144, 184, 85]}}, "conductivity_over_relaxation_time_1e18_per_ohm_m_s": {"300 K": [0.16, 1.4, 8.9, null], "600 K": [0.14, 1.1, 7.8, null], "900 K": [0.43, 0.96, 6.4, 23]}, "conductivity_over_relaxation_time_by_axis_1e18_per_ohm_m_s": {"a": {"300 K": [0.23, 2.1, 13, null], "600 K": [0.21, 1.7, 11, null], "900 K": [0.62, 1.4, 9.5, 33]}, "c": {"300 K": [0.013, 0.11, 0.32, null], "600 K": [0.012, 0.075, 0.34, null], "900 K": [0.061, 0.069, 0.37, 3.6]}}, "undoped_seebeck_coefficient_microvolt_per_K": {"300 K": 81, "600 K": 50, "900 K": 33}, "undoped_seebeck_coefficient_with_scattering_by_density_of_states_microvolt_per_K": {"300 K": 19, "600 K": 8, "900 K": 17}, "undoped_seebeck_coefficient_by_axis_microvolt_per_K": {"a": {"300 K": 104, "600 K": 69, "900 K": 49}, "c": {"300 K": -330, "600 K": -284, "900 K": -251}}, "undoped_conductivity_over_relaxation_time_1e18_per_ohm_m_s": {"300 K": 0.00076, "600 K": 0.073, "900 K": 0.42}, "undoped_conductivity_over_relaxation_time_by_axis_1e18_per_ohm_m_s": {"a": {"300 K": 0.0011, "600 K": 0.1, "900 K": 0.59}, "c": {"300 K": 0.00012, "600 K": 0.012, "900 K": 0.068}}, "undoped_carriers_of_each_sign_per_cm3": {"300 K": 2600000000000000.0, "600 K": 3.3e+17, "900 K": 2.6e+18}, "fermi_level_below_the_valence_band_top_eV": {"300 K": [-0.03, 0.05, 0.2, null], "600 K": [-0.13, 0.0, 0.18, null], "900 K": [-0.17, -0.07, 0.15, 0.49]}, "conductivity_mass_in_electron_masses": {"300 K": [0.18, 0.2, 0.32, null], "600 K": [0.24, 0.25, 0.36, null], "900 K": [0.32, 0.33, 0.44, 1.2]}, "seebeck_mass_in_electron_masses": {"300 K": [0.27, 0.29, 0.3, null], "600 K": [0.3, 0.31, 0.31, null], "900 K": [0.33, 0.33, 0.35, 0.76]}, "highest_power_factor_over_relaxation_time_1e10_W_per_m_K2_s": {"300 K": 3.3, "600 K": 7.5, "900 K": 11}, "doping_at_that_power_factor_per_cm3": {"300 K": 1e+19, "600 K": 3e+19, "900 K": 6e+19}, "seebeck_coefficient_at_that_power_factor_microvolt_per_K": {"300 K": 128, "600 K": 159, "900 K": 161}, "gap_of_these_bands_eV": 0.37}, "structure": {"cell": {"a": 5.26, "c": 18.766}, "sites": [["Ba", "2a", 0, 0, 0], ["Ba", "2a", 0, 0, 0.3436], ["Ba", "4b", 0, 0.5, 0.1632], ["Bi", "2a", 0, 0, 0.5276], ["Bi", "2a", 0, 0, 0.8023], ["O", "2a", 0, 0, 0.144]], "relaxed_in": "r²SCAN+rVV10", "starting_structure": "a calculated one from the Materials Project"}, "ground_state": {"method": "r²SCAN+rVV10", "program": "dft", "energy_above_hull_meV_per_atom": 0, "magnetic_order": "none"}, "notes_on_the_results": {"notes": ["The undoped crystal's own electrons and holes change the coefficient by 10 μV/K or more up to 10¹⁸ per cm³ at 600 K and up to 10¹⁹ at 900 K, and the second set's often at heavier doping and lower temperature too. Those values hang on the gap, and on giving electrons and holes the same relaxation time. r²SCAN usually makes a gap too narrow. HSE06 gives these bands a gap of 0.49 eV.", "The bands have a gap of 0.37 eV, against a gap of 0.89 eV without spin–orbit coupling.", "Within 0.3 eV of their top, the valence bands have maxima at the zone-boundary point k = (0, 0, 1) (one valley). Here k is in the reciprocal axes of the conventional cell. Valleys with a barrier of under 15 meV between them count as one. Where two bands cross, the interpolation can make the crossing look like a valley.", "The sums count the calculated bands' states within 1.2 eV of the band edges, with BoltzTraP2's limit on the Fermi function's argument (fd._FD_XMAX) set to 60. For the second set, our script finds the mean squared velocity at each energy in bins of 0.005 meV, on up to eight randomly shifted k-meshes.", "BoltzTraP2 interpolated the bands from 209 k-points that symmetry leaves distinct, and misses further points near the edges by about 1 meV. The crystal's lattice planes lie up to 9.4 Å apart, so each k-point near a band edge was put on a line of 12 across the zone, at right angles to those planes. As a check, the sums were repeated with lines of half as many, and with a Fourier series that is smoother from one line to the next, each time with other random shifts. That changes the given tables of Seebeck coefficients and conductivities by 2% or less, with a coefficient's size taken as at least 86 μV/K and at most 500.", "A null Seebeck coefficient at one doping is where the Fermi level would lie over 0.5 eV beyond the gap, which wasn't calculated.", "The values without an axis are for grains of all orientations side by side. It can conduct under 5% as well along c as it does at best, so the coefficient there is of little use, and a few carriers of the other sign can set it."]}, "run_times": {"this_property": ["r²SCAN single point, 2 runs (7 atoms): 6 s (36 k-points) and 18 s (147 k-points) on 4 vCPUs (Intel Xeon).", "r²SCAN single point with band energies, 2 runs (7 atoms, 100 k-points): 8 s (bands at 3 k-points) and 15 s (bands at 59 k-points) on 4 vCPUs.", "r²SCAN+SOC single point with band energies, 4 runs (7 atoms, 64 k-points): from 14 s (bands at 20 k-points) to 25 s (bands at 43 k-points) on 16 vCPUs (AMD EPYC), summing to 74 s.", "r²SCAN+SOC single point with band energies (7 atoms, 64 k-points, bands at 121 k-points): 3.1 min on 4 vCPUs (Intel Xeon).", "BoltzTraP2, band interpolation and Boltzmann transport, 3 runs (7 atoms, 18 bands): from 21 s to 34 s (both of those: 209 irreducible k-points) on 4 vCPUs (AMD EPYC), summing to 84 s.", "BoltzTraP2, band interpolation and search for valleys (7 atoms, 18 bands, 94 irreducible k-points): 6 s on 4 vCPUs (AMD EPYC).", "Together these used 41 vCPU-minutes."]}}